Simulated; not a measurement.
{"formula": "Ba3Sr5Ti8O24", "space_group": "P4/mmm", "property": "band gap", "method": {"name": "HSE06, without phonons or spin–orbit coupling, but for the values that name the coupling", "program": "dft", "known_error": "In our tests on 25 oxides of early transition metals to which it gave 2 to 4 eV, HSE06 missed the measured gap, mostly an edge of absorption, by 0.4 eV on average, and was usually too wide."}, "notes": ["Whether the gap is direct is left open, since the calculated cell is nearly 4 copies of a smaller one, whose bands it folds together."], "values": {"band_gap_eV": 3.29, "gap_type": null, "least_direct_gap_eV": null, "band_gap_with_spin_orbit_eV": 3.28}, "structure": {"cell": {"a": 7.88, "c": 7.879}, "sites": [["Ba", "1a", 0, 0, 0], ["Ba", "2f", 0, 0.5, 0], ["Sr", "1b", 0, 0, 0.5], ["Sr", "1c", 0.5, 0.5, 0], ["Sr", "1d", 0.5, 0.5, 0.5], ["Sr", "2e", 0, 0.5, 0.5], ["Ti", "8r", 0.2513, 0.2513, 0.2538], ["O", "4j", 0.2534, 0.2534, 0], ["O", "4k", 0.2515, 0.2515, 0.5], ["O", "8s", 0.251, 0, 0.2575], ["O", "8t", 0.2528, 0.5, 0.2554]], "relaxed_in": "r²SCAN", "starting_structure": "a calculated one from the Materials Project"}, "ground_state": {"method": "r²SCAN", "program": "dft", "energy_above_hull_meV_per_atom": 5, "band_gap_eV": 2.22, "magnetic_order": "none"}, "notes_on_the_results": {"notes": ["The gap with spin–orbit coupling is HSE06's, less the 0.01 eV that the coupling takes from the gap in r²SCAN on this structure."]}, "run_times": {"this_property": ["HSE06 single point with band energies (40 atoms, 3×3×3 k-mesh, bands at 4 k-points): 42 s on 16 vCPUs (AMD EPYC).", "r²SCAN+SOC single point with band energies (40 atoms, 3×3×3 k-mesh, with a search for the band edges over many further k-points): 33 s on 16 vCPUs (AMD EPYC).", "Together these used 20 vCPU-minutes.", "Of these, the runs added for a study of the band edges with spin–orbit coupling (methods run: r²SCAN+SOC) used 8.8 vCPU-minutes.", "A calculation may also rest on runs that weren't added for it."]}}